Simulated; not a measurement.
{"formula": "V2CAs", "space_group": "P6_3/mmc", "property": "sound speeds, the Debye temperature, and rough estimates of the thermal conductivity", "method": {"name": "Christoffel's equation for sound, starting from the crystal as relaxed in SCAN", "program": "VASP 6.6.1", "run_in": "SCAN", "by_quantity": ["Debye temperature, longitudinal speed of sound, transverse speed of sound: SCAN, from the elastic constants"], "in_general": "The elastic constants, from strained cells in the ground state's own method, give the speeds and the Debye temperature. Cahill's model gives the conductivity of a glass, and Slack's formula a rough one for the crystal, with no scattering calculated and the anharmonicity guessed from Poisson's ratio. In our test on 51 measured crystals, with r²SCAN's elastic constants, Slack's was typically off by a factor of 2.6, either way. The ground state's own program gives the stresses. Our own scripts fit the elastic constants to them, and apply the published formulas."}, "values": {"longitudinal_sound_speed_of_a_polycrystal_in_km/s": 7.62, "shear_sound_speed_of_a_polycrystal_in_km/s": 4.38, "Debye_mean_of_the_sound_speeds_in_km/s": 4.83, "highest_sound_speed_in_any_direction_in_km/s": 8.04, "lowest_sound_speed_in_any_direction_in_km/s": 3.75, "acoustic_impedance_of_a_polycrystal_in_MRayl": 51.3, "Debye_temperature_from_the_elastic_constants_in_K": 634, "least_lattice_thermal_conductivity_at_300_K_by_Cahill's_model_in_W/(m_K)": 1.37, "lattice_thermal_conductivity_at_300_K_by_Slack's_formula_in_W/(m_K)": null}, "structure": {"cell": {"a": 3.091, "c": 11.258}, "sites": [["V", "4f", "1/3", "2/3", 0.5918], ["C", "2a", 0, 0, 0], ["As", "2c", "1/3", "2/3", 0.25]], "relaxed_in": "SCAN", "starting_structure": "a calculated one from the Materials Project"}, "notes_on_the_results": {"notes": ["Sound, from the elastic constants by VASP's SCAN: in a polycrystal 7.62 km/s lengthwise and 4.38 in shear, from a bulk modulus of 219 GPa, a shear modulus of 129 GPa and a density of 6.73 g/cm³. Its acoustic impedance is 51.3 MRayl.", "The three waves' speeds in km/s are 7.26, 5.10 and 4.13 along a; 7.27, 5.10 and 5.10 along c. Over all directions they range from 3.75 to 8.04.", "Debye temperature: 634 K, from a mean speed of 4.83 km/s, which is over the single crystal's directions and weights the slowest waves most.", "Cahill's model gives 1.37 W/(m K) at 300 K for the conductivity that its lattice would have as a glass, which is roughly the least that it could have.", "In SCAN it is a metal, whose electrons carry and scatter heat, so Slack's estimate is left out."]}, "run_times": {"this_calculation": ["The learned potential PET-OMat, finite-difference Hessian to precondition DFT's relaxation, 4 runs (8 atoms): 9 to 10 s each on 4 vCPUs (AMD EPYC), summing to 38 s.", "VASP, SCAN relaxation in a fixed cell for the elastic constants, 2 runs (8 atoms, 2,904 k-points, 3 steps): 16 to 20 min each on 16 vCPUs (AMD EPYC).", "VASP, SCAN relaxation in a fixed cell for the elastic constants, 2 runs (8 atoms, 2,904 k-points, 3 steps): 34 to 41 min each on 32 vCPUs (AMD EPYC).", "Together these used 49 vCPU-hours."]}}